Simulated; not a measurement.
{"formula": "CaBi2F12", "space_group": "P-1", "property": "surface energy and band edges", "of": {"face": "(0 0 1)", "termination": "F, with F at 0.72 Å and BiF at 1.54 Å beneath it as cut"}, "method": {"name": "r²SCAN+rVV10 on a slab, with HSE06 for the band edges that are marked so", "program": "dft", "known_error": "In our tests on ten faces, ionisation energies were on average 0.4 eV off in HSE06 and 0.8 in r²SCAN, and up to 1.1 and 1.7 too low (MgO), and seven faces' affinities 0.3 and 0.4 eV off on average, and up to 0.9 and 1.2; the surface energy is untested."}, "notes": ["Layers, chains or molecules can stay where the learned potential left them, with forces under the limit, so the outer atoms' moves are unsure.", "The cut breaks no bond between nearest neighbours.", "The slab is bare and stoichiometric. A learned potential (PET-OMat) chose its cut and starting positions, from which r²SCAN+rVV10 relaxed it, with its middle held. A reconstruction may have been missed.", "The remaining notes are on the crystal's structure and ground state.", "The gap of a halide in r²SCAN+rVV10 is typically 25 to 35% too narrow, by our tests."], "structure": {"cell": {"a": 5.082, "b": 5.732, "c": 8.792, "alpha": 104.57, "beta": 91.19, "gamma": 115.88}, "sites": [["Ca", "1a", 0, 0, 0], ["Bi", "2i", 0.2259, 0.4734, 0.7163], ["F", "2i", 0.1864, 0.7316, 0.6163], ["F", "2i", 0.1999, 0.7559, 0.2877], ["F", "2i", 0.2156, 0.7254, 0.9275], ["F", "2i", 0.2892, 0.2653, 0.8595], ["F", "2i", 0.2976, 0.2461, 0.531], ["F", "2i", 0.3304, 0.2846, 0.2187]], "relaxed_in": "r²SCAN+rVV10", "starting_structure": "a guess, made by putting other elements into another crystal's structure, and relaxing or resizing it with learned potentials", "slab": {"atoms": 45, "thickness_A": 25.2, "surface_cell": {"a": 5.08, "b": 5.77, "gamma": 63.4}}}, "values": {"surface_energy_J_per_m2": 0.16, "cleavage_energy_meV_per_A2": 19.5, "ionisation_energy_eV": 11.09, "electron_affinity_eV": 7.56, "ionisation_energy_hse06_eV": 12.28, "electron_affinity_hse06_eV": 7.29, "gap_at_face_eV": 3.52, "tensile_surface_stress_averaged_over_directions_N_per_m": 0.0, "outer_atoms_move_out_from_slab_middle_A": {"F": 0.02}}, "ground_state": {"method": "r²SCAN+rVV10", "program": "dft", "energy_above_hull_meV_per_atom": 0, "magnetic_order": "none"}, "notes_on_the_results": {"notes": ["The values leave out spin–orbit coupling, which takes the crystal's gap from 3.52 to 3.56 eV, and can move both band edges."]}, "run_times": {"this_property": ["The learned potential PET-OMat, first guess at the structure, which DFT may not use (15 atoms): 14 s on 4 vCPUs (Intel Xeon).", "The learned potential PET-OMat, screening and relaxations of candidate slabs, 3 runs (at most 128 atoms): from 4.1 min (1 face) to 17 min (16 faces) on 16 vCPUs (AMD EPYC), summing to 26 min.", "r²SCAN+rVV10 relaxation in a fixed cell, 7 runs (cell with vacuum): from 22 s (30 atoms, 12 k-points, 8 steps) to 2.8 min (45 atoms, 8 k-points, 12 steps) on 16 vCPUs, summing to 8.7 min.", "r²SCAN+rVV10 single point, 9 runs (cell with vacuum): from 9 s (30 atoms, 9 k-points) to 45 s (45 atoms, 12 k-points) on 16 vCPUs, summing to 4.2 min.", "r²SCAN+rVV10 single point, 3 runs (15 atoms): from 7 s (60 k-points) to 17 s (48 k-points) on 4 vCPUs, summing to 31 s.", "r²SCAN+rVV10 single point with band energies, 3 runs (cell with vacuum): from 39 s (45 atoms, 16 k-points, bands at 38 k-points) to 84 s (75 atoms, 12 k-points, bands at 22 k-points) on 16 vCPUs, summing to 2.9 min.", "r²SCAN+rVV10 single point with band energies, 2 runs (15 atoms, bands at 1 k-point): 5 s (24 k-points) and 6 s (32 k-points) on 4 vCPUs (AMD EPYC).", "HSE06 single point with band energies (15 atoms, 24 k-points, bands at 2 k-points): 17 s on 16 vCPUs (AMD EPYC).", "HSE06 single point, 2 runs (cell with vacuum): 84 s (30 atoms, 9 k-points) and 1.9 min (45 atoms, 6 k-points) on 16 vCPUs (Intel Xeon).", "Together these used 12 vCPU-hours.", "These runs were for 4 cuts of its faces together."]}}